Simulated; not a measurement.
{"step": "cyclo[CH(O)CHCHCHCHCH]* → C6H6* + O*", "abbreviations": {"C6H6": "benzene, C6H6"}, "face": "Ru(10-11)", "about": "Part of a network of reactions for the thermal atomic layer deposition of Ru on itself. The slab was cut from the crystal at rev-vdW-DF2's lattice (a = 2.711, c = 4.276 Å), and is 6.5 Å thick, with its lowest 50% of atoms held. In rev-vdW-DF2 its surface energy is 10% above that of the lowest face that was tried, (0001). In rev-vdW-DF2's tests of this slab with Cl, CO and an adatom, a finer k-mesh than the energies' moved an energy of adsorption by up to 0.02 eV (1.0%), a wider cell (where the site was the same) by 0.008 eV (0.4%), and more held layers by 0.09 eV (4.8%), where the percentages are of those energies' mean size.", "method": "Plane-wave PAW DFT in our DFT code. rev-vdW-DF2 made the structures and vibrations, from starts that learned potentials proposed, and r²SCAN+rVV10, optB88-vdW and RPBE are single points on those structures. optB88-vdW is close kin to rev-vdW-DF2, so their agreement shows little, and RPBE has no dispersion, so it binds large fragments too weakly. A star marks what is adsorbed. Each fragment is alone in its cell on a clean face, where a film that grows is crowded and rough. Energies are electronic, with no zero-point energy unless they say so. The slab is Ru56, with its lowest 28 atoms held, in a cell of 0.93 nm² by 22.5 Å, with a dipole correction. Its k-mesh is 2×2 shifted for structures and 3×3 for energies, which are extrapolated from a Gaussian smearing of 0.2 eV. Each energy had a search for lower electronic states. rev-vdW-DF2's also tested for a magnet, and the other methods have spin only where it found one. Wavenumbers are with the slab held still, so by the reduced mass the stretch of a bond to one of its atoms is too low, by up to about half where that atom is much the lighter. Reactants and products are each at their lowest found, and apart, from runs that aren't among those timed here. Atoms count as bonded within 1.22 times the sum of their covalent radii plus 0.1 Å, and hollows of different stacking aren't told apart.", "search": "The learned potential PET-MAD began 18 scans and 40 guesses with the bonds half made, and refined the lowest, which it also tried at 24 other places. Another learned potential climbed from 32 copies of the lowest tops. DFT tried 4 of the lowest paths, and a lower one may exist. Moves between sites and conformers are taken to be faster than the step. One calculator jumped between all these structures, which is the likely cause of any warning on its trajectory's energy.", "known_errors": ["Against 15 barriers of small molecules on Ru, Rh, Ir and NiAl, derived from measurements (three are those of functionals that match molecular beams, one of them RPBE), the mean absolute error was 0.41 eV (46% of the mean size) in rev-vdW-DF2, 0.50 (55%) in r²SCAN+rVV10, 0.35 (39%) in optB88-vdW and 0.16 (18%) in RPBE. On average rev-vdW-DF2 put the 7 from the gas 0.56 eV (77%) too low, the 5 splittings on the surface 0.29 eV (31%) too low and the 3 recombinations 0.28 eV (22%) too high. In rev-vdW-DF2, 29 differences between them of over 0.2 eV (0.87 on average) were 58% off, and 86% had the right sign. So rev-vdW-DF2 missed our pass mark (0.2 eV and 25%, with differences under 50% off and 85% right in sign). RPBE met it. Trends between faces are barely tested. No measured case had a halogen, a precursor or a large ligand, or was on Mo or a silicide.", "A random 162 steps were searched again on PET-MAD alone, about three times as hard and from another seed. In rev-vdW-DF2 its top was over 0.1 eV lower (about 14% of a typical barrier) in 24, and that much higher in 11. Only 10 of the lower ones were converged saddles that lead to the products, and those were at most 0.5 eV lower.", "As a test of the program alone, VASP made r²SCAN+rVV10 single points on the same structures for 1099 steps of smaller fragments without spin. Its barriers differed from our DFT code's by a mean 0.004 eV (0.6% of their mean size), and by at most 0.03."], "outcome": "The top is a saddle that was converged on DFT's forces, with a negative curvature along its mode. DFT relaxations from its two sides gave the structures before and after it. Those could stop at 0.05 eV/Å, so either may be a shelf and no true minimum.", "top_above_the_reactants_eV": {"rev-vdW-DF2": 0.46, "r²SCAN+rVV10": 0.53, "optB88-vdW": 0.45, "RPBE": 0.48, "range": "0.08 eV, 17% of their mean size (0.08 eV without RPBE)"}, "reaction_energy_eV": {"rev-vdW-DF2": -1.16, "r²SCAN+rVV10": -1.21, "optB88-vdW": -1.09, "RPBE": -1.16, "range": "0.12 eV, 10% of their mean size (0.12 eV without RPBE)", "signs": "agree"}, "rates": {"about": "By transition-state theory, at kT/h over the highest in free energy of the top and the two sides, with no tunnelling, diffusion or count of equivalent paths. Where two fragments meet, a constant is per site, and is to be multiplied by both coverages. The adsorbate's atoms vibrate harmonically on a rigid slab, with imaginary modes and those under 50 cm⁻¹ raised to that, which understates the entropy of what is loosely bound.", "°C": [200, 300, 400], "forward": {"rev-vdW-DF2_zero_point_change_to_the_top_eV": -0.07, "rev-vdW-DF2_prefactor_over_the_top_at_300_°C_per_s": "8.7e+12", "log10_rate_constant_per_s": {"rev-vdW-DF2": [8.7, 9.5, 10.1], "r²SCAN+rVV10": [7.9, 8.9, 9.5], "optB88-vdW": [8.7, 9.5, 10.1], "RPBE": [8.4, 9.3, 9.9], "range": [0.8, 0.6, 0.6], "range_without_RPBE": [0.8, 0.6, 0.6]}}, "backward": {"rev-vdW-DF2_zero_point_change_to_the_top_eV": 0.0, "rev-vdW-DF2_prefactor_over_the_top_at_300_°C_per_s": "7.8e+12", "log10_rate_constant_per_s": {"rev-vdW-DF2": [-4.3, -1.3, 0.8], "r²SCAN+rVV10": [-5.6, -2.4, -0.1], "optB88-vdW": [-3.5, -0.6, 1.4], "RPBE": [-4.6, -1.5, 0.7], "range": [2.1, 1.8, 1.5], "range_without_RPBE": [2.1, 1.8, 1.5]}}}, "in_rev-vdW-DF2": {"apart": {"cyclo[CH(O)CHCHCHCHCH]*": "O to 2 Ru; C to 1 Ru (×5)", "C6H6*": "C to 1 Ru (×4); C to 2 Ru (×2)", "O*": "O to 3 Ru"}, "along_the_path": {"before": {"eV_against_the_top_on_the_structures_mesh": -0.48, "parting_O1–C2_Å": 1.46, "bonded": "O to 2 Ru; C to 1 Ru (×5)"}, "top": {"eV_against_the_top_on_the_structures_mesh": 0.0, "parting_O1–C2_Å": 1.94, "bonded": "O to 2 Ru; C to 1 Ru (×5)"}, "after": {"eV_against_the_top_on_the_structures_mesh": -1.5, "parting_O1–C2_Å": 3.29, "bonded": "O to 3 Ru; C to 1 Ru (×3); C to 2 Ru (×2)"}}, "at_the_top": {"bonds_to_the_slab_Å": {"O1–Ru(s)": [1.97, 1.97], "C4–Ru(s)": [2.19], "C6–Ru(s)": [2.37], "C8–Ru(s)": [2.13], "C10–Ru(s)": [2.37], "C12–Ru(s)": [2.19]}, "own_bonds_Å": {"C2–C4": 1.46, "C4–C6": 1.48, "C6–C8": 1.44, "C8–C10": 1.44, "C2–C12": 1.46, "C10–C12": 1.48}, "bader_charge_e": -1.06, "bader_charges_e": {"O1": -0.83, "C2": 0.12, "C4": -0.12, "C6": -0.15, "C8": -0.1, "C10": -0.14, "C12": -0.12}, "work_function_eV": {"clean": 5.2, "with_it": 4.22}, "d_band_centre_of_the_bonded_atoms_when_clean_eV": -1.38, "largest_move_of_a_slab_atom_Å": 0.1, "wavenumbers_cm-1": "400i 100 113 158 281 287 343 381 399 421 518 522 547 631 755 802 812 820 853 877 904 923 981 1043 1057 1079 1111 1252 1270 1336 1337 1347 1381 2854 2862 3014 3030 3035 3081", "structure_Å": "O1 0.00 0.00 1.38; C2 1.72 0.00 2.28; H3 1.08 0.01 3.16; C4 2.40 1.25 1.94; H5 1.96 2.16 2.36; C6 3.87 1.22 1.94; H7 4.38 2.17 2.24; C8 4.59 0.00 2.18; H9 5.60 0.00 2.59; C10 3.87 -1.22 1.95; H11 4.38 -2.16 2.24; C12 2.40 -1.24 1.94; H13 1.96 -2.15 2.37; Ru(s) -0.38 1.42 0.07; Ru(s) -0.38 -1.42 0.06; Ru(s) 2.27 1.38 -0.25; Ru(s) 4.59 0.00 0.05; Ru(s) 2.27 -1.38 -0.24"}}, "run_times": ["a search for a fragment's poses with the learned potential PET-MAD (69 atoms): 416 s on 16 vCPUs (AMD EPYC).", "a search for a step's saddles with the learned potential PET-MAD (69 atoms): 579 s on 16 vCPUs (AMD EPYC).", "rev-vdW-DF2 search for a saddle and its ends in our DFT code, with the learned potential PET-MAD choosing the steps, 2 runs (69 atoms): 380 to 575 s each on 16 vCPUs (AMD EPYC).", "rev-vdW-DF2 relaxation of a slab in our DFT code (56 atoms): 27 s on 16 vCPUs (AMD EPYC).", "rev-vdW-DF2 single point on a slab in our DFT code, with a search for lower electronic states, 3 runs (56 to 69 atoms): 19 to 218 s each on 16 vCPUs (AMD EPYC).", "r²SCAN+rVV10 single point on a slab in our DFT code, with a search for lower electronic states, 2 runs (56 to 69 atoms): 134 to 153 s each on 16 vCPUs (AMD EPYC).", "optB88-vdW single point on a slab in our DFT code, with a search for lower electronic states, 2 runs (56 to 69 atoms): 41 to 45 s each on 16 vCPUs (AMD EPYC).", "RPBE single point on a slab in our DFT code, with a search for lower electronic states, 2 runs (56 to 69 atoms): 65 to 101 s each on 16 vCPUs (Intel Xeon).", "searches for saddles and their ends with a learned potential, and not DFT (69 atoms): 16 s on one shared H100.", "rev-vdW-DF2 force constants of an adsorbate by finite differences in our DFT code, 3 runs (69 atoms): 361 to 452 s each on 16 vCPUs (AMD EPYC, Intel Xeon)."]}